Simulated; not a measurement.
{"film": "amorphous In–Ga–Zn oxide (In:Ga:Zn = 1:2:1)", "defect": "one H in an oxygen vacancy", "series": "Single H atoms in oxygen vacancies in amorphous In–Ga–Zn oxide (In:Ga:Zn = 1:2:1), from site to site", "method": "Plane-wave PAW DFT in our DFT code, at the one k-point (¼, ¼, ¼) and at the film's own fixed lattice. r²SCAN found the structures, with the middle of a smooth cutoff at 330 eV in the searches and then at 540 eV. HSE06, DD-PBE0 and HISS are single points at those structures, at 510 eV. DD-PBE0 has 1/ε∞ = 0.287 of exact exchange, by the film's calculated ε∞, and HISS is a double range-separated hybrid. An even number of electrons was relaxed without spin, and then tested for a lower magnetic state in r²SCAN, but in the hybrids only at saddles with a narrow gap. \"HSE06, relaxed\" is no single point, but has each structure converged again in HSE06. At each charge DFT relaxed starting structures about the site, and for a full shell that stayed there a learned potential proposed more. The lowest form at the site was taken, which needn't be the lowest in the cell. Where hops were searched, it then settled, step by step, into any lower minimum that it reaches with its electrons kept, either over less than 0.2 eV or, if that minimum is no hop away, by a way no higher than its lowest hop. Values are for the settled form unless they say otherwise. Only forms with the H on metal were searched, and a hydroxyl beside trapped electrons may lie lower. Further electrons count as the defect's if a metal within 4.2 Å of the H has a good share of them, so their trap may be a new bond beside it. Some starts at −1 moved metals or an O by 1 to 3 Å to make room for one, and how fast such a form arises is unknown. The learned potential followed up only the first round of those starts, and only where that gave a new or lower form. A formation energy has the Fermi level at the conduction edge, counts O from ½O₂ and H from ½H₂ at rest, and has Kumagai and Oba's correction for a charge's images. A level (q/q′) is the Fermi level at which those charges tie. Levels are counted from the same method's conduction edge in the perfect cell, with its atoms at rest, so a negative one is in the gap and a positive one in the band. That edge is at Γ, from a 2×2×2 mesh. Electrons that spread over more than a quarter of the atoms are the band's, and give no value. Atoms' shares and charges, lengths and harmonic wavenumbers are r²SCAN's. A free energy adds the ideal gas and three modes for each atom that comes or goes, and no other change in the film's vibrations or edges. To see whether the glass itself had relaxed, each full shell's form was undone, with any missing O put back in the best of up to 25 holes. A form one hop away wasn't, and may include such a gain. It's the end of one of the lowest few hops, and others may end lower. In, Ga and Zn count as bonded to O within 2.65, 2.35 and 2.5 Å, and to H within 2.45, 2.2 and 2.25. A bond to O is broken or made if it passes that by 0.15 Å on both sides. Coordinates are in Å from the O, the vacant site, the H or the middle of two H.", "film's_making": "The film is modelled by 8 cubic, periodic and stoichiometric cells of 171 atoms, with no surface and no hydrogen of their own. A learned potential cooled each from a melt, at 10 K/ps from 1,900 to 700 K, at no pressure. r²SCAN relaxed the cells to zero pressure, though a cube keeps a shear stress of about 1 GPa, and aged them: it put a vacancy (neutral, and +2) or a proton at each O, or a hydride beside each metal atom, relaxed, undid that and relaxed again, and kept any form that was over 0.04 eV lower with no O–O or metal–metal bond. A wider search can still find lower ones. A sputtered or ALD film isn't made so, and its structure may differ.", "known_errors": "At 34 sites r²SCAN's search was repeated with twice the effort and another seed. Of their 60 forms, 49 kept their energy within 0.05 eV. Seven came out lower, by up to 0.4 eV (about 30% of r²SCAN's gap), and four higher, by up to 0.75. Forms in five compositions were relaxed again in cells eight times as large, in r²SCAN at the lower cutoff and with no new search. Some bare vacancies then gave their electrons to the band, and fell by 0.4 to 1.5 eV (30% of r²SCAN's gap or more), so the small cell can hold forms that a film wouldn't. They were all three neutral ones whose filled level lay within 0.3 eV of the conduction edge, three of 13 from there to 0.7, and seven of nine at +1 within 0.6, but none of 13 deeper forms. With electrons kept at the defect, 39 levels moved by 0.05 eV (root mean square; 4% of that gap), and 81 formation energies by 0.06, but 20 others, in which more than five atoms move over 0.5 Å, by 0.18 (15%). At the same structures, 16 r²SCAN levels differed in VASP by 0.04 eV, and 40 formation energies by 0.07 (root mean squares; 3 and 5% of the gap). From each method's conduction edge, 29 levels lay on average 0.57 eV higher in r²SCAN than in the RPA with G₀W₀'s edge, and 0.40 higher in HSE06 (19 and 14% of G₀W₀'s gap). DD-PBE0's and HISS's differed from the RPA's by 2 and 5% of it (root mean squares), though their gaps are 17% wider. Those tests were made before starts that rearrange the film were added at −1. With about twice the starts, that form's energy then stayed within 0.05 eV at 11 of 16 sites, fell at two, by up to 0.7 eV (about half of r²SCAN's gap), and rose at three, by up to 0.5. In cells eight times as large, 20 forms with two electrons trapped beside one H were relaxed again too. Five of the nine whose filled level lay over r²SCAN's conduction edge or within 0.3 eV of it gave them to the band, but none of 11 deeper ones. With their electrons kept, their levels moved by 0.05 eV (root mean square; 3% of r²SCAN's gap). ", "lab_check": "We found no measured thermodynamic level or formation energy of this defect in an amorphous film, so those and their trends with composition are unchecked. In crystalline ZnO, r²SCAN makes H on an O site a shallow donor, as is observed. Five of hydrogen's harmonic wavenumbers in crystalline ZnO and In₂O₃ were 5.3% from measured ones in r²SCAN (root mean square, with the stretches' anharmonicity taken out), which just misses our bar of 5%. This defect's two were 8% low and 5% high. HSE06's gap of amorphous InGaZnO₄ is 21% under measured ones, and DD-PBE0's and HISS's are 8 to 9% over.", "cell": {"atoms": "In18 Ga36 Zn18 O99", "side_Å": 13.03, "film's_density_g/cm³": 5.66}, "site": "cell 5, site 157 (In2GaZn), an O that was chosen at random, apart from its cell's others", "that_O_in_the_perfect_film": {"its_metals_(and_how_many_O_each_has)": "Zn at 1.99 Å (4 O), In at 2.16 Å (6 O), Ga at 2.18 Å (5 O), In at 2.23 Å (6 O)", "Bader_charge_e": -1.33, "electron's_potential_energy_over_the_mean_at_O_eV": 0.48, "atoms_within_3.5_Å_xyz": "O 0.00 0.00 0.00; Zn -1.26 1.50 0.37; In 0.64 -2.03 -0.40; Ga -0.25 0.42 -2.12; In 1.09 0.16 1.94; O -1.62 1.59 -1.51; O 1.41 1.30 -2.03; O 0.06 -1.44 -2.48; O 1.27 -1.96 1.74; O -2.69 0.69 1.39; O 2.81 0.93 1.04; O 2.69 -1.55 -0.67; In 3.10 0.46 -0.94; O -1.29 -2.95 -0.69; O -0.39 -0.49 3.40; O 0.74 2.14 2.66"}, "cell's_gap_eV": {"r²SCAN": 1.58, "HSE06": 2.73, "DD-PBE0": 3.8, "HISS": 3.62, "HSE06, relaxed": 2.77}, "calculated_static_permittivity_in_the_correction": 12.2, "charges": [{"charge": "+1", "starting_structures": "26", "hydrogen_is": "H on metal", "hydrogen": [{"nearest_O_Å": 2.788, "its_metals": "Zn at 1.71 Å (3 O), In at 1.97 Å (5 O)", "Bader_charge_e": -0.49}], "from_the_chosen_site_Å": 0.49, "film's_change": {"furthest_move": "In by 0.53 Å", "move_over_0.5_Å": "1 In", "bonds_broken": "1 In–O and 1 Zn–O", "bonds_made": "1 In–O"}, "atoms_within_3.5_Å_xyz": "H 0.00 0.00 0.00; Zn -1.16 1.26 -0.05; In 1.14 -0.03 1.61; In 0.65 -2.36 -0.84; O 1.24 -2.16 1.26; O -1.55 1.27 -1.94; O -2.61 0.42 0.90; Ga -0.32 0.22 -2.87; O 2.78 0.75 0.58; O 1.32 1.04 -2.43; O 0.77 1.96 2.29; O -0.37 -0.73 3.03; O -0.11 -1.59 -2.71; O -0.78 3.10 0.44; Ga -2.13 -0.32 2.54; O 2.63 -1.75 -1.07; In 3.12 0.23 -1.38", "H's_wavenumbers_cm⁻¹": [1379, 908, 632], "formation_energy_eV": {"r²SCAN": 3.13, "HSE06": 3.14, "DD-PBE0": 3.58, "HISS": 3.59, "HSE06, relaxed": 3.18}, "of_which_the_images'_correction_in_r²SCAN_eV": 0.11, "to_add_for_a_free_energy_eV": {"for its O, against 0.2 bar of O₂": {"100 °C": -0.37}, "for its H, against 0.05 bar of H₂": {"100 °C": 0.3, "250 °C": 0.42}, "note": "Those two gases can't be in equilibrium together. In H₂, water sets a far lower potential for O, which wasn't calculated."}}, {"charge": "0", "starting_structures": "10, of which 7 gave electrons to the conduction band", "hydrogen_is": "H on metal", "hydrogen": [{"nearest_O_Å": 2.774, "its_metals": "Zn at 1.65 Å (3 O), In at 1.96 Å (5 O)", "Bader_charge_e": -0.47}], "trapped_electrons": {"of_the_highest_filled_level": "In with 4 O has 26% (and gains 0.46 e), Ga with 4 O has 10% (and gains 0.18 e)", "closest_of_those_metals": "In–Ga at 3.48 Å, against 3.45 in the perfect film"}, "from_the_chosen_site_Å": 0.54, "film's_change": {"furthest_move": "O by 2.88 Å", "move_over_0.5_Å": "7 O and 1 Ga", "bonds_broken": "1 In–O, 1 Ga–O and 3 Zn–O", "bonds_made": "4 Ga–O and 2 Zn–O"}, "trapped_electrons'_Kohn–Sham_level_eV": {"r²SCAN": -0.39, "HSE06": -0.93, "DD-PBE0": -1.85, "HISS": -1.42, "HSE06, relaxed": -0.88}, "formation_energy_eV": {"r²SCAN": 5.11, "HSE06": 5.04, "DD-PBE0": 5.15, "HISS": 5.59, "HSE06, relaxed": 5.04}}, {"charge": "−1", "starting_structures": "117, of which 62 gave electrons to the conduction band, 5 went to another place or bonding and 2 trapped their charge elsewhere in the film", "hydrogen_is": "H on metal", "hydrogen": [{"nearest_O_Å": 2.834, "its_metals": "Zn at 1.71 Å (3 O), In at 2.03 Å (5 O)", "Bader_charge_e": -0.5}], "trapped_electrons": {"of_the_highest_filled_level": "Ga with 3 O has 23% (and gains 0.70 e), Ga with 3 O has 17% (and gains 0.56 e)", "closest_of_those_metals": "Ga–Ga at 2.44 Å, against 2.88 in the perfect film"}, "from_the_chosen_site_Å": 0.43, "film's_change": {"furthest_move": "O by 2.42 Å", "move_over_0.5_Å": "1 O, 1 Zn and 2 Ga", "bonds_broken": "1 In–O, 3 Ga–O and 1 Zn–O", "bonds_made": "1 In–O, 1 Ga–O and 2 Zn–O"}, "atoms_within_3.5_Å_xyz": "H 0.00 0.00 0.00; Zn -1.19 1.23 -0.05; In 1.17 -0.08 1.66; In 0.64 -2.37 -0.75; O -1.67 1.26 -1.92; O 2.73 0.65 0.44; O -2.65 0.44 0.93; O 1.21 -2.21 1.36; Ga -0.21 0.42 -2.87; O -0.43 -0.71 2.97; O 0.80 1.90 2.33; O -0.01 -1.52 -2.72; O -0.84 3.08 0.53; Ga -2.19 -0.34 2.56; O 2.67 -2.00 -0.89", "H's_wavenumbers_cm⁻¹": [1339, 850, 626], "trapped_electrons'_Kohn–Sham_level_eV": {"r²SCAN": -1.08, "HSE06": -1.82, "DD-PBE0": -2.79, "HISS": -2.47, "HSE06, relaxed": -1.84}, "formation_energy_eV": {"r²SCAN": 4.58, "HSE06": 4.15, "DD-PBE0": 3.76, "HISS": 4.1, "HSE06, relaxed": 4.12}, "of_which_the_images'_correction_in_r²SCAN_eV": 0.09, "to_add_for_a_free_energy_eV": {"for its O, against 0.2 bar of O₂": {"100 °C": -0.37}, "for its H, against 0.05 bar of H₂": {"100 °C": 0.29}, "note": "Those two gases can't be in equilibrium together. In H₂, water sets a far lower potential for O, which wasn't calculated."}}], "level_(+1/−1)_from_the_conduction_edge_eV": {"r²SCAN": 0.73, "HSE06": 0.51, "DD-PBE0": 0.09, "HISS": 0.26, "HSE06, relaxed": 0.47}, "stable_charge_at_the_conduction_edge,_before_any_hop": {"r²SCAN": "+1", "HSE06": "+1", "DD-PBE0": "+1", "HISS": "+1", "HSE06, relaxed": "+1"}, "those_methods_agree_on_it": true, "formation_energy_of_this_site's_vacancy_with_no_H,_before_any_settling_elsewhere,_by_charge_eV": {"+2": {"r²SCAN": 4.13, "HSE06": 4.35, "DD-PBE0": 5.26, "HISS": 5.23, "HSE06, relaxed": 4.4}, "0": {"r²SCAN": 3.78, "HSE06": 3.56, "DD-PBE0": 3.61, "HISS": 3.9, "HSE06, relaxed": 3.56}}, "energy_of_filling_it_from_H₂,_for_each_H,_with_electrons_at_the_conduction_edge_eV": {"from charge 0 to +1": {"r²SCAN": -0.65, "HSE06": -0.41, "DD-PBE0": -0.03, "HISS": -0.31, "HSE06, relaxed": -0.38}, "from charge +2 to +1": {"r²SCAN": -1.0, "HSE06": -1.2, "DD-PBE0": -1.68, "HISS": -1.64, "HSE06, relaxed": -1.23}}, "notes": ["At charge 0, in r²SCAN, the highest filled level lies over the conduction edge or within 0.6 eV of it, so in a larger cell the band may take its electrons.", "At charge −1, the film doesn't go back once the defect is undone, but in r²SCAN stays 1.04 eV over where it began."], "note_on_the_runs": "A run of rough relaxations has up to four, with the time of all and the steps of the longest.", "run_times": ["rough r²SCAN relaxations of a search, in our DFT code, 14 runs (171 atoms): 49 to 374 s each on 8 vCPUs (AMD EPYC).", "relaxations with a learned potential, and not DFT, 2 runs (171 atoms): 7 to 9 s each on one shared H100.", "rough r²SCAN relaxations of a search, in our DFT code, 57 runs (171 atoms): 192 to 2,426 s each on 4 vCPUs (AMD EPYC, AMD EPYC 9755, Intel Xeon).", "r²SCAN relaxation and single point, in our DFT code, 7 runs (171 atoms): 173 to 681 s each on 8 vCPUs (AMD EPYC, AMD EPYC 9755).", "single points in HSE06, DD-PBE0, HISS, with the search for lower states, in our DFT code, 3 runs (171 atoms): 44 to 109 s each on one H100.", "HSE06 relaxation and single point, in our DFT code, 3 runs (171 atoms): 25 to 63 s each on one H100.", "single points in HSE06, DD-PBE0, HISS, with the search for lower states, in our DFT code, 2 runs (171 atoms): 51 to 55 s each on one H200.", "HSE06 relaxation and single point, in our DFT code, 2 runs (171 atoms): 21 to 23 s each on one H200.", "r²SCAN force constants by finite differences, in our DFT code, 3 runs (171 atoms): 248 to 613 s each on 8 vCPUs (AMD EPYC, AMD EPYC 9755).", "the molecule O₂ in each method, in our DFT code (2 atoms): 88 s on one H200.", "the molecule H₂ in each method, in our DFT code (2 atoms): 43 s on one H200.", "single points in r²SCAN, HSE06, DD-PBE0, HISS, with the search for lower states, in our DFT code (171 atoms): 123 s on one H200.", "single points in HSE06, with the search for lower states, in our DFT code (171 atoms): 34 s on one H200."]}